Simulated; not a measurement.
{"formula": "Ba4SrAu3", "space_group": "Cc", "property": "electric field gradients and quadrupole couplings", "method": {"name": "r²SCAN", "program": "dft", "known_error": "These runs use's own PAW data, which differ from the ground state's."}, "notes": ["The gradients are for atoms at rest. Vzz is the tensor's principal value of largest size. A coupling is the size of eQVzz/h, for the isotope's tabulated quadrupole moment Q (Stone, IAEA, INDC(NDS)-0833, 2021). A site's number counts its element's sites in the structure's order.", "Spin–orbit coupling is left out, which can move the gradients at and beside Au. In our tests it moved some heavy elements' by next to nothing, and Bi's in Bi₂Se₃ by over half."], "caution": "Some of these results are doubtful; see the notes after them.", "values": {"sites": {"Ba1": {"Vzz_1e21_V_per_m2": -3.9, "asymmetry": 0.37, "isotope": "137Ba", "quadrupole_coupling_size_MHz": 22.3, "highest_NQR_line_MHz": 11.4}, "Ba2": {"Vzz_1e21_V_per_m2": 5.23, "asymmetry": 0.4, "isotope": "137Ba", "quadrupole_coupling_size_MHz": 29.9, "highest_NQR_line_MHz": 15.3}, "Ba3": {"Vzz_1e21_V_per_m2": -4.13, "asymmetry": 0.33, "isotope": "137Ba", "quadrupole_coupling_size_MHz": 23.6, "highest_NQR_line_MHz": 12.0}, "Ba4": {"Vzz_1e21_V_per_m2": 5.91, "asymmetry": 0.96, "isotope": "137Ba", "quadrupole_coupling_size_MHz": 33.7, "highest_NQR_line_MHz": 19.3}, "Sr": {"Vzz_1e21_V_per_m2": 4.2, "asymmetry": 0.94, "isotope": "87Sr", "quadrupole_coupling_size_MHz": 31.0, "highest_NQR_line_MHz": 4.77}, "Au1": {"Vzz_1e21_V_per_m2": -7.39, "asymmetry": 0.95, "Vzz_axis": "at 26° to its shortest bond (to Sr)", "isotope": "197Au", "quadrupole_coupling_size_MHz": 97.7, "highest_NQR_line_MHz": 55.7}, "Au2": {"Vzz_1e21_V_per_m2": -6.31, "asymmetry": 0.42, "Vzz_axis": "along its bonds to Ba and Sr", "isotope": "197Au", "quadrupole_coupling_size_MHz": 83.5, "highest_NQR_line_MHz": 42.9}, "Au3": {"Vzz_1e21_V_per_m2": -5.17, "asymmetry": 0.57, "Vzz_axis": "at 22° to its shortest bond (to Sr)", "isotope": "197Au", "quadrupole_coupling_size_MHz": 68.4, "highest_NQR_line_MHz": 36.0}}}, "structure": {"cell": {"a": 15.801, "b": 8.164, "c": 12.015, "beta": 112.52}, "sites": [["Ba", "4a", 0, 0.1612, 0], ["Ba", "4a", 0.0933, 0.3248, 0.7013], ["Ba", "4a", 0.1884, 0.164, 0.4066], ["Ba", "4a", 0.2905, 0.3322, 0.102], ["Sr", "4a", 0.3987, 0.1687, 0.8016], ["Au", "4a", 0.0896, 0.4994, 0.449], ["Au", "4a", 0.2057, 0.002, 0.6642], ["Au", "4a", 0.486, 0.4916, 0.7462]], "relaxed_in": "r²SCAN", "starting_structure": "a calculated one from the Alexandria database"}, "ground_state": {"method": "r²SCAN", "program": "dft", "energy_above_hull_meV_per_atom": 16, "magnetic_order": "none"}, "notes_on_the_results": {"notes": ["By Löwdin's projections in the DFT code, Au1's d orbitals hold 9.71 electrons, and dxy + dx²−y² − (dxz + dyz)/2 − dz² is 0.00, with z along the axis of Vzz; Au2's d orbitals hold 9.71 electrons, and dxy + dx²−y² − (dxz + dyz)/2 − dz² is 0.00, with z along the axis of Vzz; Au3's d orbitals hold 9.70 electrons, and dxy + dx²−y² − (dxz + dyz)/2 − dz² is 0.00, with z along the axis of Vzz. These counts move charge from anions to cations, so they compare only between sites with like neighbours, and to about 0.03 electron. A positive imbalance makes Vzz more positive, but uneven p orbitals, which aren't counted, often outweigh it.", "The gradient at Au1, Au2 and Au3 is less sure than the known error says. Those of linear gold(I) were 11 to 38% too small, and those of square-planar gold(III) up to 1.9 mm/s off, most of all where the measured one is near zero.", "At Ba1, Ba2, Ba3, Ba4 and Sr, a coarser mesh of k-points may change the gradient by up to a quarter, or by 0.04 × 10²¹ V/m² where it is small.", "Where the asymmetry is near 1, Vzz's sign and axis say little."]}, "run_times": {"this_property": ["r²SCAN single point with electric field gradients (16 atoms, 288 k-points): 1.9 min on 16 vCPUs (Intel Xeon).", "r²SCAN single point with electric field gradients on a coarser k-mesh as a check (16 atoms, 144 k-points): 3.9 min on 4 vCPUs (Intel Xeon).", "r²SCAN single point (16 atoms, 144 k-points): 60 s on 16 vCPUs (AMD EPYC).", "Together these used 63 vCPU-minutes."]}}